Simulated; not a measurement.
{"material": "amorphous SiO₂/largely crystalline HfO₂ with an oxide layer of P", "family": "dipole layers between amorphous silica and largely crystalline hafnia", "design": {"dopant": "P", "codopant": null, "share": 50}, "added_cations_1e14_per_cm2": {"P": 7.26}, "method": "Learned potentials made this structure. NEP89 quenched the two films, and PET-MAD relaxed them, and then, with every mass set to 25 u, melted the middle of the stack at 5000 K, held it at 3200 K for 4.5 ps, cooled it to 1400 K in 9 ps and then to 100 K, and relaxed it. r²SCAN at 500 eV (PAW, Γ point, dipole correction) then relaxed it for up to 12 steps, towards 0.12 eV/Å. Atoms tagged 0 stayed where the potentials put them, and those tagged 2 moved as one body. The undoped stacks' and crystalline oxides' values were calculated beforehand in the DFT code, with the same PAW files. A threshold shift is the vacuum step of a blank, which is the same stack with a layer of HfO₂, less this stack's. In trials with P alone, no chain of bonds joined the silica to the hafnia in 3 of 16 cells. The shift of such a cell is that of two separate faces with the oxide between them, and not of a bonded gate stack.", "check_against_measurements": "This method missed its check: for six elements, differences between mean shifts were 0.32 V off, where 0.25 was allowed and predicting no change gives 0.44. That supports a large change's direction, and not its size. The other quantities are unchecked. No measured shift was compared for P.", "limits": "There is no silicon channel, gate metal or fixed charge, and the layer was put at the interface by hand. The potentials have no explicit long-range electrostatics. PET-MAD's energies favour large dipoles more than r²SCAN's do, so it probably exaggerates differences between layers. The slab's free faces can set its gap. The melt's height is fixed by an assumed volume for each oxide, which the added thickness mostly repeats.", "note": "This is one small glass. Its step scatters from glass to glass by 0.6 to 1.2 V, depending on the layer, so only the mean of many is a prediction. A state's shares are as the DFT code divides it among the atoms, and another division would give other shares.", "zero_of_the_shifts": "The blank only adds HfO₂ to HfO₂, which should shift nothing, yet its vacuum step lies 0.26 ± 0.05 V from that of the stack with no layer, for an unknown cause. So the zero of these shifts is unsure by about that much, and those from the blank were mostly more negative than the measured ones.", "threshold_shift_of_all_cells_V": {"mean": -0.386, "standard_error": 0.126, "cells": 123, "mean_from_the_stack_with_no_layer": -0.117}, "r2SCAN": {"vacuum_step_hafnia_less_silica_eV": -2.863, "slab_gap_eV": 3.043, "highest_filled_state_shares": {"O": 0.94, "Si": 0.01, "Hf": 0.01, "P": 0.04}, "lowest_empty_state_shares": {"O": 0.46, "Si": 0.0, "Hf": 0.54, "P": 0.0}, "threshold_shift_V": 1.188, "largest_force_left_eV_per_angstrom": 0.117, "dopants": {"P": {"effective_coordination_number": 3.84, "oxygen_bond_angstrom": 1.534, "share_of_its_oxygens_on_Si": 0.04, "share_of_its_oxygens_on_Hf": 0.63}}, "Si_O_Si_bridges": 47, "oxygens_on_one_Si": 2, "O_O_bonds": 0}, "structure_from_the_learned_potentials": {"cell_angstrom": [10.5, 10.5, 31.0], "elements": "O O O Si O O O Si Si Si O O O O Si O O O O O O O O O O Si Si O O O Si Si O Si O O Si O O O Si Si Si O Si O O Si O O O O O O O O Si O Si O O Si Si O Si O Si Si O Si O O O Hf O O Hf O O Hf O O O Hf O O Hf Hf Hf O O Hf Hf O O O Hf Hf O O O O O O O Hf O Hf Hf Hf O O O O O O O Hf O O Hf O O Hf O Hf O O O Hf Hf O Hf O O O O O O O O Hf Hf O P P O O O P O O O O O O O O P O P O O O O P P O P O O O", "tags": "1001110110101101100000101001101011100010000010100111001000101100001101112212211111121222211122112122221221111212122211112211211111112121122221211111111111111111111111111111", "positions_angstrom": [[8.863, 7.585, 13.496], [8.244, 7.063, 5.425], [1.873, 1.411, 7.244], [1.825, 5.1, 13.655], [2.692, 6.27, 12.954], [2.418, 6.476, 10.453], [1.326, 9.439, 7.513], [7.593, 5.443, 11.437], [9.954, 2.798, 9.849], [7.905, 9.722, 8.72], [6.694, 1.211, 11.908], [9.821, 8.393, 6.703], [9.15, 5.676, 11.775], [1.979, 3.644, 12.937], [4.308, 3.884, 6.633], [2.64, 1.166, 11.805], [5.962, 2.915, 9.998], [9.495, 9.501, 9.05], [7.973, 9.884, 5.509], [5.726, 4.216, 5.91], [7.394, 2.097, 5.777], [3.8, 10.243, 7.738], [6.703, 7.438, 14.798], [7.485, 3.846, 7.826], [7.398, 5.644, 9.808], [7.238, 3.66, 6.213], [0.405, 1.994, 6.993], [0.817, 2.729, 10.728], [7.187, 3.946, 11.901], [1.698, 5.361, 7.98], [7.232, 7.721, 13.29], [2.68, 9.256, 8.361], [3.439, 3.609, 10.822], [3.154, 10.176, 11.277], [8.604, 2.164, 10.504], [7.784, 0.582, 7.839], [1.443, 4.853, 6.449], [3.001, 4.612, 5.939], [3.673, 7.009, 16.318], [8.394, 4.509, 5.435], [8.338, 4.94, 8.684], [3.43, 1.327, 7.634], [1.965, 6.646, 8.919], [0.536, 7.417, 8.976], [9.955, 6.615, 12.797], [4.382, 4.26, 8.237], [9.57, 4.326, 9.539], [0.031, 8.687, 8.106], [7.431, 8.528, 7.682], [2.424, 9.876, 9.839], [4.757, 10.157, 11.124], [6.804, 9.148, 12.645], [0.649, 3.451, 6.356], [0.347, 5.81, 5.646], [7.084, 9.781, 10.088], [4.195, 2.248, 6.546], [9.213, 5.822, 5.961], [9.158, 5.789, 7.588], [7.123, 2.542, 11.093], [9.852, 1.128, 6.113], [2.759, 8.784, 12.03], [2.23, 2.751, 11.562], [8.248, 0.815, 6.286], [3.086, 7.684, 8.3], [8.273, 8.459, 6.266], [10.147, 2.132, 8.389], [2.138, 7.321, 11.838], [4.446, 3.275, 9.572], [3.798, 1.894, 9.106], [6.324, 10.177, 11.482], [0.538, 7.506, 12.011], [6.741, 6.556, 12.249], [9.164, 1.107, 23.299], [5.24, 9.944, 24.0], [4.721, 6.206, 21.536], [3.966, 2.801, 25.198], [5.439, 6.264, 23.688], [5.923, 7.168, 17.735], [9.471, 8.014, 22.749], [8.523, 6.935, 21.069], [2.612, 1.129, 15.045], [10.266, 4.981, 18.989], [3.651, 9.872, 16.475], [2.86, 7.827, 24.944], [5.65, 3.066, 21.428], [1.072, 4.477, 23.505], [5.333, 2.731, 23.657], [7.794, 1.064, 24.836], [0.402, 6.474, 23.487], [0.658, 2.352, 19.119], [3.142, 2.47, 20.95], [2.001, 0.931, 21.18], [2.62, 4.48, 24.807], [3.42, 9.782, 25.393], [8.813, 3.799, 22.965], [2.853, 9.776, 21.604], [0.001, 2.675, 23.764], [8.983, 0.866, 19.858], [6.039, 8.213, 24.489], [6.888, 6.052, 25.185], [3.826, 4.384, 23.162], [6.354, 4.45, 23.281], [8.065, 1.863, 18.251], [8.754, 9.586, 24.798], [1.165, 8.422, 24.035], [7.367, 6.868, 16.566], [7.636, 5.344, 20.253], [0.357, 4.058, 20.719], [8.873, 3.828, 18.114], [8.015, 7.686, 24.359], [10.39, 0.014, 21.219], [9.162, 2.734, 25.317], [8.913, 2.919, 20.347], [1.489, 2.81, 25.37], [1.59, 6.236, 25.249], [1.144, 0.818, 23.829], [0.665, 2.454, 21.851], [3.634, 8.011, 21.171], [2.354, 0.577, 19.12], [1.798, 7.245, 21.272], [10.251, 9.914, 23.236], [3.893, 7.854, 23.286], [0.223, 1.717, 14.773], [3.944, 4.289, 21.073], [6.177, 0.121, 25.575], [4.56, 8.553, 17.727], [3.239, 7.652, 19.13], [7.732, 5.01, 17.106], [2.888, 2.752, 17.865], [1.449, 6.684, 19.31], [7.442, 3.844, 21.442], [7.153, 0.282, 20.439], [7.926, 4.378, 24.683], [9.909, 7.665, 19.637], [6.457, 1.003, 23.271], [10.095, 5.697, 21.669], [5.784, 9.268, 21.997], [6.687, 2.817, 25.166], [9.318, 6.11, 24.695], [3.843, 1.005, 23.322], [4.045, 6.092, 25.207], [6.669, 1.11, 16.793], [2.719, 1.201, 24.968], [2.091, 4.892, 20.332], [3.974, 0.162, 15.172], [6.354, 9.456, 20.597], [0.775, 9.794, 15.352], [4.193, 4.51, 16.67], [8.928, 3.341, 14.081], [3.031, 5.669, 16.459], [5.426, 2.556, 17.696], [1.12, 1.19, 17.017], [6.204, 9.857, 17.34], [0.863, 8.171, 17.866], [2.386, 5.04, 15.208], [4.495, 4.368, 19.097], [5.094, 1.179, 15.485], [2.092, 5.553, 17.633], [4.312, 3.528, 17.878], [4.151, 9.902, 13.942], [9.32, 2.47, 15.177], [9.779, 3.19, 16.493], [8.295, 1.367, 15.578], [9.623, 9.959, 18.547], [8.901, 7.935, 17.305], [1.17, 0.68, 15.465], [1.786, 1.708, 18.298], [7.286, 6.81, 22.672], [9.941, 8.483, 18.277], [5.091, 9.278, 19.722], [7.38, 8.382, 20.24], [0.3, 5.637, 13.798]]}, "structure_after_r2SCAN": {"cell_angstrom": [10.5, 10.5, 31.0], "elements": "O O O Si O O O Si Si Si O O O O Si O O O O O O O O O O Si Si O O O Si Si O Si O O Si O O O Si Si Si O Si O O Si O O O O O O O O Si O Si O O Si Si O Si O Si Si O Si O O O Hf O O Hf O O Hf O O O Hf O O Hf Hf Hf O O Hf Hf O O O Hf Hf O O O O O O O Hf O Hf Hf Hf O O O O O O O Hf O O Hf O O Hf O Hf O O O Hf Hf O Hf O O O O O O O O Hf Hf O P P O O O P O O O O O O O O P O P O O O O P P O P O O O", "tags": "1001110110101101100000101001101011100010000010100111001000101100001101112212211111121222211122112122221221111212122211112211211111112121122221211111111111111111111111111111", "positions_angstrom": [[8.825, 7.507, 13.56], [8.244, 7.063, 5.425], [1.873, 1.411, 7.244], [1.794, 5.054, 13.607], [2.648, 6.253, 12.952], [2.396, 6.48, 10.463], [1.326, 9.439, 7.513], [7.563, 5.437, 11.415], [9.942, 2.786, 9.844], [7.905, 9.722, 8.72], [6.67, 1.204, 11.907], [9.821, 8.393, 6.703], [9.115, 5.67, 11.771], [1.964, 3.599, 12.915], [4.308, 3.884, 6.633], [2.659, 1.149, 11.803], [5.959, 2.912, 10.0], [9.495, 9.501, 9.05], [7.973, 9.884, 5.509], [5.726, 4.216, 5.91], [7.394, 2.097, 5.777], [3.8, 10.243, 7.738], [6.633, 7.379, 14.777], [7.485, 3.846, 7.826], [7.384, 5.648, 9.796], [7.238, 3.66, 6.213], [0.405, 1.994, 6.993], [0.815, 2.697, 10.713], [7.159, 3.948, 11.906], [1.698, 5.361, 7.98], [7.201, 7.699, 13.284], [2.68, 9.256, 8.361], [3.429, 3.603, 10.811], [3.145, 10.157, 11.265], [8.594, 2.155, 10.511], [7.784, 0.582, 7.839], [1.443, 4.853, 6.449], [3.001, 4.612, 5.939], [3.831, 6.763, 16.293], [8.394, 4.509, 5.435], [8.338, 4.94, 8.684], [3.43, 1.327, 7.634], [1.965, 6.646, 8.919], [0.536, 7.417, 8.976], [9.924, 6.576, 12.808], [4.382, 4.26, 8.237], [9.557, 4.319, 9.554], [0.031, 8.687, 8.106], [7.431, 8.528, 7.682], [2.424, 9.877, 9.834], [4.752, 10.1, 11.173], [6.854, 9.15, 12.652], [0.649, 3.451, 6.356], [0.347, 5.81, 5.646], [7.076, 9.778, 10.087], [4.195, 2.248, 6.546], [9.213, 5.822, 5.961], [9.158, 5.789, 7.588], [7.119, 2.537, 11.098], [9.852, 1.128, 6.113], [2.688, 8.794, 12.034], [2.226, 2.724, 11.532], [8.248, 0.815, 6.286], [3.086, 7.684, 8.3], [8.273, 8.459, 6.266], [10.147, 2.132, 8.389], [2.098, 7.316, 11.842], [4.449, 3.274, 9.567], [3.798, 1.894, 9.106], [6.33, 10.166, 11.484], [0.499, 7.482, 12.038], [6.713, 6.559, 12.224], [9.048, 1.089, 23.197], [5.125, 9.926, 23.898], [4.619, 6.169, 21.438], [3.851, 2.783, 25.095], [5.324, 6.246, 23.585], [6.101, 6.991, 17.726], [9.369, 7.99, 22.654], [8.417, 6.907, 20.984], [2.653, 0.755, 14.909], [10.222, 4.835, 18.82], [3.728, 9.686, 16.485], [2.744, 7.809, 24.842], [5.518, 3.025, 21.364], [0.956, 4.459, 23.402], [5.218, 2.713, 23.555], [7.678, 1.046, 24.733], [0.287, 6.455, 23.385], [0.413, 2.166, 18.811], [3.017, 2.44, 20.908], [1.941, 0.884, 21.195], [2.504, 4.462, 24.704], [3.305, 9.764, 25.29], [8.705, 3.783, 22.854], [2.819, 9.727, 21.543], [-0.114, 2.657, 23.662], [8.957, 0.81, 19.701], [5.924, 8.194, 24.387], [6.773, 6.034, 25.082], [3.71, 4.366, 23.059], [6.239, 4.432, 23.178], [8.074, 1.748, 18.041], [8.638, 9.567, 24.695], [1.05, 8.404, 23.932], [7.443, 6.707, 16.436], [7.482, 5.321, 20.287], [0.195, 4.043, 20.604], [9.036, 3.58, 17.766], [7.899, 7.668, 24.256], [10.304, -0.033, 21.141], [9.047, 2.716, 25.215], [8.806, 2.846, 20.207], [1.373, 2.792, 25.267], [1.475, 6.218, 25.146], [1.028, 0.8, 23.727], [0.53, 2.43, 21.727], [3.601, 7.989, 21.05], [2.175, 0.47, 19.145], [1.758, 7.238, 21.11], [10.136, 9.896, 23.134], [3.778, 7.836, 23.184], [0.251, 1.196, 14.591], [3.833, 4.252, 20.958], [6.062, 0.103, 25.473], [4.671, 8.326, 17.643], [3.282, 7.521, 19.02], [7.876, 4.821, 16.864], [2.747, 2.532, 17.76], [1.459, 6.624, 19.194], [7.34, 3.732, 21.319], [7.077, 0.31, 20.316], [7.81, 4.36, 24.58], [9.807, 7.51, 19.497], [6.341, 0.985, 23.168], [10.01, 5.684, 21.567], [5.704, 9.284, 21.887], [6.572, 2.799, 25.063], [9.203, 6.092, 24.592], [3.728, 0.987, 23.219], [3.929, 6.074, 25.104], [6.676, 0.911, 16.619], [2.604, 1.182, 24.866], [1.971, 4.829, 20.269], [4.035, -0.149, 15.109], [6.306, 9.476, 20.496], [0.925, 9.337, 15.266], [4.13, 4.228, 16.571], [9.086, 2.83, 13.686], [3.071, 5.482, 16.403], [5.289, 2.23, 17.599], [1.142, 0.814, 16.877], [6.309, 9.675, 17.229], [0.87, 8.148, 17.849], [2.371, 4.959, 15.15], [4.385, 4.092, 18.992], [5.119, 0.936, 15.313], [2.119, 5.431, 17.57], [4.207, 3.237, 17.778], [4.269, 9.46, 13.986], [9.4, 2.07, 14.884], [9.88, 2.906, 16.128], [8.312, 1.084, 15.4], [9.522, 9.826, 18.454], [8.973, 7.797, 17.122], [1.232, 0.247, 15.34], [1.638, 1.478, 18.165], [7.164, 6.831, 22.586], [9.908, 8.369, 18.179], [5.074, 9.23, 19.596], [7.367, 8.424, 20.19], [0.26, 5.561, 13.786]]}, "run_times": ["melt and quench of 2 cells with the learned potential PET-MAD, 64 runs (172 atoms): 2,562 to 6,478 s each on 4 vCPUs (AMD EPYC, Intel Xeon).", "r²SCAN relaxation, 127 runs (172 atoms): 106 to 929 s each on 16 vCPUs (AMD EPYC, Intel Xeon).", "HSE06 single point, 4 runs (172 atoms): 365 to 768 s each on 16 vCPUs (AMD EPYC, Intel Xeon)."]}